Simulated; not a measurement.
{"formula": "Ta4Pd3Te16", "space_group": "C2/m", "property": "optical response and colour of a metal", "method": {"name": "r²SCAN+rVV10", "program": "dft", "known_error": "In our tests on 21 metals, its reflectance near 633 nm missed the measured one by 4 percentage points in the median, but by 19 to 28 in copper, TiN and AuAl₂, and in an earlier test by 38 in VN."}, "notes": ["The spectrum is that of independent particles, without local fields or spin–orbit coupling. The free electrons' damping isn't calculated, but taken as 0.1 eV. The transitions between bands are smeared by 0.1 eV, and their lifetimes, which would smooth peaks and dips, are left out.", "A reflectance is a flat surface's at normal incidence, and the colour is that of its mirror reflection in daylight. They and ε are means over polarisations. The film is free-standing and has that mean ε, and the sunlight is AM1.5G. The sphere is far smaller than the wavelength, and a value for a range is a mean over photon energy.", "Local fields would change ε most for light polarised perpendicular to its layers.", "The lowest plasmon is taken as the first energy at which ε₁ rises through zero with an ε₂ under 2, or under 5 if that zero is sharp. The strongest peak of energy loss can lie far higher. Over 8 eV ε₁ often grazes zero, so the plasmon can be many eV wide, and another zero could have counted. Its energy hasn't been tested against measurement."], "values": {"unscreened_plasma_energy_of_free_electrons_eV": 1.9, "least_unscreened_plasma_energy_over_polarisations_eV": 0.84, "polarisation_of_plasmon_and_onset": "in the direction in which the crystal conducts best", "lowest_plasmon_eV": 18.35, "interband_onset_eV": null, "reflectance_percent": {"450 nm": 41, "550 nm": 44, "633 nm": 48, "650 nm": 49}, "permittivity_at_633_nm": {"ε1": 2.7, "ε2": 15}, "interband_ε2": {"0.5 eV": 35, "0.75 eV": 35, "1 eV": 29, "1.25 eV": 19, "1.5 eV": 20, "2 eV": 14, "3 eV": 12, "5 eV": 8.9}, "colour_CIELAB": {"L*": 73, "a*": 2, "b*": 3, "C*": 4}, "sunlight_absorbed_by_an_opaque_piece_percent": 51, "daylight_through_a_10_nm_film_percent": 33, "width_of_hyperbolic_range_eV": 0.0, "absorption_of_a_small_sphere_in_water_um2_per_um3": {"400 to 700 nm": 16, "700 to 1350 nm": 5.0}, "mean_interband_ε2_from_800_to_2500_nm": 27}, "structure": {"cell": {"a": 21.53, "b": 3.769, "c": 17.814, "beta": 119.92}, "sites": [["Pd", "2a", 0, 0, 0], ["Pd", "4i", 0.1698, 0, 0.6938], ["Ta", "4i", 0.2918, 0, 0.4173], ["Ta", "4i", 0.4172, 0, 0.1496], ["Te", "4i", 0.0193, 0, 0.2657], ["Te", "4i", 0.0998, 0, 0.5167], ["Te", "4i", 0.1228, 0, 0.9858], ["Te", "4i", 0.1881, 0, 0.8678], ["Te", "4i", 0.2249, 0, 0.2457], ["Te", "4i", 0.3097, 0, 0.5912], ["Te", "4i", 0.4255, 0, 0.3174], ["Te", "4i", 0.4584, 0, 0.8774]], "relaxed_in": "r²SCAN+rVV10", "starting_structure": "a measured one from the Crystallography Open Database"}, "ground_state": {"method": "r²SCAN+rVV10", "program": "dft", "energy_above_hull_meV_per_atom": 0, "magnetic_order": "none"}, "notes_on_the_results": {"notes": ["The free electrons' plasma energy is 1.90 eV (2.7 along b, 1.6 at 18° from c and 0.8 at 48° from a). The plasmon is given for light polarised in the direction in which the crystal conducts best. That polarisation's ε₁ first rises through zero at 1.03 eV, but with an ε₂ of 25 that is too damped to count as a plasmon. The lowest zero that is sharp, or has little loss, is the plasmon at 18.35 eV.", "For light polarised in the direction in which the crystal conducts best, the ε₂ of the transitions between bands is already over 1 at 0.3 eV, the lowest energy that is looked at, so no onset is given. A clear window, in which it stays under 1 just above the plasmon, is looked for only where the plasmon lies under 5 eV.", "At 633 nm, by axis, ε is −3.0 + 15i along b, −0.21 + 17i at 29° from c and 11 + 12i at 59° from a. Depending on the polarisation, the reflectance runs from 40 to 53%, a contrast of 13 points.", "The absorption of a small sphere of it in water has no strong, clear peak between 0.5 and 5 eV, but rises to 50 μm² per μm³ by 5 eV. The sphere's plasmon needs ε₁ near −3.5 and a small ε₂.", "From 0.3 eV, the lowest energy that is looked at, to 1.49 eV, ε₁ is negative for one polarisation and positive for another, and that is the widest of several such stretches. But to count as hyperbolic it has to be larger in size than ε₂ in both, and no such range is 0.05 eV wide. Within that stretch it comes nearest at 0.32 eV, where ε is −49 + 95i along b and 16 + 13i at 56° from a."]}, "run_times": {"this_property": ["r²SCAN+rVV10 single point with independent-particle optics (23 atoms, 96 k-points, 206 empty bands): 4.1 h on 16 vCPUs (AMD EPYC)."]}}